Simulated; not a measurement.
{"material": "amorphous Zn₆₅In₂₅Ga₁₀ oxide", "nominal_atomic_percent": {"Ga": 4.6, "In": 11.49, "O": 54.02, "Zn": 29.89}, "how_its_cells_were_made": "The learned potential PET-MAD-S 1.6 cooled 6 melts of about 100 atoms (starting temperature 2800 to 3200 K) at 63 to 570 K/ps, with its pressure corrected to DFT's, to 45% of their starting temperature, and then to 300 K in a few ps. VASP, in r²SCAN+rVV10 without spin, then relaxed each glass's atoms and volume at 0 K. Springs kept the hot anions from pairing. So fast a quench leaves more disorder than a real glass has, and the composition may really crystallise or unmix.", "cell": "Number 4 of 6. One cell's values scatter about the glass's.", "atoms_in_the_cell": {"Ga": 4, "In": 12, "O": 54, "Zn": 30}, "structure": {"method": "A learned potential's quench, last relaxed in r²SCAN+rVV10 by our DFT code.", "cubic_cell_side_angstrom": 10.74, "positions_angstrom": {"Ga": [[8.22, 1.94, 2.29], [9.02, 7.84, 0.64], [5.34, 0.45, 8.54], [0.76, 2.33, 4.31]], "In": [[5.69, 10.29, 3.83], [2.76, 3.73, 0.26], [10.02, 4.69, 0.18], [9.88, 6.8, 8.36], [0.09, 10.25, 7.61], [7.58, 3.66, 8.14], [1.86, 5.13, 8.11], [9.17, 4.76, 3.37], [0.5, 7.78, 2.99], [6.63, 7.24, 3.38], [8.22, 1.28, 5.12], [4.81, 6.28, 8.86]], "O": [[6.19, 4.58, 9.48], [10.61, 5.76, 2.19], [8.77, 6.33, 10.23], [5.22, 8.61, 2.41], [9.65, 8.67, 3.9], [9.08, 10.47, 6.43], [8.68, 2.39, 6.83], [6.8, 1.6, 8.86], [8.02, 7.04, 1.91], [4.16, 0.56, 2.54], [5.92, 7.52, 10.11], [9.5, 0.76, 1.33], [6.05, 4.02, 6.52], [6.22, 5.02, 1.81], [4.62, 10.59, 10.14], [0.67, 5.87, 9.76], [0.65, 6.38, 6.86], [0.06, 4.04, 4.77], [7.7, 5.73, 4.55], [3.51, 4.58, 9.23], [1.7, 2.86, 2.74], [1.22, 9.33, 6.16], [8.4, 9.25, 10.39], [0.89, 3.25, 7.62], [2.07, 9.18, 3.31], [7.93, 3.01, 3.85], [4.83, 6.36, 4.14], [4.45, 2.62, 0.09], [0.85, 3.17, 10.68], [10.74, 8.41, 1.01], [7.65, 0.33, 3.23], [4.7, 3.42, 4.09], [6.21, 9.78, 7.82], [6.92, 1.89, 0.96], [2.93, 7.13, 8.5], [1.95, 6.52, 3.86], [1.69, 0.65, 8.4], [8.35, 7.86, 7.37], [10.15, 1.18, 4.04], [2.86, 8.8, 0.24], [1.38, 0.37, 0.59], [8.85, 5.16, 7.36], [2.94, 4.64, 6.32], [4.15, 9.33, 5.12], [6.86, 8.69, 4.87], [0.33, 8.56, 8.85], [4.28, 1.77, 7.66], [9.04, 3.25, 9.67], [2.25, 1.51, 5.13], [5.61, 6.78, 6.98], [3.1, 5.23, 1.56], [6.14, 0.91, 5.42], [9.39, 3.4, 1.77], [9.71, 0.6, 9.14]], "Zn": [[7.3, 8.62, 8.96], [0.09, 2.24, 9.09], [3.46, 2.11, 3.46], [6.12, 3.62, 0.56], [8.69, 8.76, 5.59], [3.59, 7.88, 3.77], [1.55, 7.63, 10.21], [1.86, 7.98, 7.23], [8.32, 1.5, 10.35], [5.51, 8.68, 6.36], [6.52, 4.09, 4.54], [10.35, 10.14, 10.7], [2.4, 10.22, 4.98], [5.1, 2.39, 5.93], [2.55, 10.13, 1.77], [5.14, 0.99, 0.92], [4.8, 3.18, 8.89], [2.6, 10.53, 9.87], [10.04, 3.81, 6.59], [8.09, 0.58, 7.82], [4.78, 8.68, 0.49], [2.34, 1.97, 7.1], [7.48, 6.28, 6.47], [9.48, 10.3, 2.96], [0.4, 1.89, 1.4], [1.57, 4.95, 2.68], [6.93, 6.18, 0.41], [4.59, 5.44, 5.88], [1.47, 5.45, 5.34], [4.52, 4.98, 2.79]]}}, "density": {"method": "The volume that VASP's r²SCAN+rVV10 gave after the learned potential's quench.", "known_error": "It was 4% from the measured density (root mean square) in 45 oxide glasses and dense films.", "g_per_cm3": 6.01}, "thermal_conductivity": {"method": "Calculated by the harmonic theory of Allen and Feldman, in r²SCAN+rVV10 without spin, by our plane-wave PAW DFT code. That relaxed the cell's atoms again at its volume, to 0.003 eV/Å, and found its force constants by perturbation theory, at 500 eV and Γ. They were interpolated to 4×4×4 wavevectors, with the long-ranged forces of the Born charges. A mode's diffusivity sums its couplings to the others by the heat flux, and we gave that sum's delta function a Gaussian's standard deviation of 0.95 meV, which is four spacings of the lower half of the modes. The modes have Bose–Einstein statistics, and the structure is frozen at every temperature. Anharmonicity, the long free paths of sound waves, any electrons' heat and a film's interfaces are left out.", "known_error": "It usually reads low, and it failed its check on films. For about 55 bulk oxide glasses at room temperature, it gave a median 0.8 of the measured value, and 0.65 to 1.1 for eight in ten. About a quarter of those were measured as diffusivities, which we multiplied by our own heat capacities. For 19 oxide and nitride films the median was 0.8 too, but that range was 0.5 to 1.6, and it predicted the changes between one laboratory's films no better than assuming none. In–Zn and In–Ga–Zn oxides read 0.45 to 0.75, and no oxide of Hf or Zr could be checked. Other temperatures are nearly unchecked, and the cold values can be much lower still, as Si₃N₄'s was at 100 K.", "at_300_k_w_per_m_k": 0.787, "along_x_y_and_z_at_300_k_w_per_m_k": [0.829, 0.776, 0.756], "by_temperature_w_per_m_k": {"100 K": 0.465, "150 K": 0.598, "200 K": 0.687, "250 K": 0.747, "300 K": 0.787, "400 K": 0.835, "500 K": 0.861, "600 K": 0.875}}, "dielectric_response": {"method": "Perturbation theory in r²SCAN+rVV10 by our DFT code, on a shifted 2×2×2 mesh, with the ions' part from the harmonic modes at Γ. One soft mode can dominate that part in a cell.", "known_error": "These weren't themselves checked against measurements. In 356 oxide cells both constants were a median 2% above those of a method in VASP, whose static constant erred by about 25% against measured oxides. That one was 1.6 to 1.8 times too high for five of nine films with much La or Zr, and only 0.4 to 0.6 of the four highest measured constants, those of Nb₂O₅, SrTa₂O₆, LaLuO₃ and a bismuth borate.", "electronic_dielectric_constant": 4.33, "static_dielectric_constant": 13.7, "mean_born_charges_e": {"Ga": 2.85, "In": 3.18, "O": -2.1, "Zn": 2.13}}, "notes_on_the_results": {"remarks": ["1 of the 6 melts showed Bragg peaks at first, and ended amorphous only when cooled again, faster."]}, "run_times": ["r²SCAN+rVV10 relaxation, perturbation theory with a field and Allen–Feldman sums in our DFT code (100 atoms): 552 s on 16 vCPUs (AMD EPYC)."]}